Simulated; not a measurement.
{"formula": "TaNiPtZn", "space_group": "F-43m", "property": "optical response and colour of a metal", "method": {"name": "r²SCAN", "program": "dft", "known_error": "In our tests on 21 metals, its reflectance near 633 nm missed the measured one by 4 percentage points in the median, but by 19 to 28 in copper, TiN and AuAl₂, and in an earlier test by 38 in VN."}, "notes": ["The spectrum is that of independent particles, without local fields or spin–orbit coupling. The free electrons' damping isn't calculated, but taken as 0.1 eV. The transitions between bands are smeared by 0.1 eV, and their lifetimes, which would smooth peaks and dips, are left out.", "A reflectance is a flat surface's at normal incidence, and the colour is that of its mirror reflection in daylight. They and ε are means over polarisations. The film is free-standing and has that mean ε, and the sunlight is AM1.5G. The sphere is far smaller than the wavelength, and a value for a range is a mean over photon energy. The dip is the lowest clear local minimum from 390 to 750 nm, and its place is only rough.", "The lowest plasmon is taken as the first energy at which ε₁ rises through zero with an ε₂ under 2, or under 5 if that zero is sharp. The strongest peak of energy loss can lie far higher. Over 8 eV ε₁ often grazes zero, so the plasmon can be many eV wide, and another zero could have counted. Its energy hasn't been tested against measurement."], "values": {"unscreened_plasma_energy_of_free_electrons_eV": 4.14, "lowest_plasmon_eV": 15.81, "interband_onset_eV": null, "reflectance_percent": {"450 nm": 47, "550 nm": 55, "633 nm": 51, "650 nm": 50}, "permittivity_at_633_nm": {"ε1": 12, "ε2": 23}, "dip_in_reflectance": {"wavelength_nm": 490, "reflectance_percent": 42}, "interband_ε2": {"0.5 eV": 45, "0.75 eV": 59, "1 eV": 27, "1.25 eV": 14, "1.5 eV": 12, "2 eV": 24, "3 eV": 16, "5 eV": 7.7}, "colour_CIELAB": {"L*": 77, "a*": -1, "b*": 7, "C*": 7}, "sunlight_absorbed_by_an_opaque_piece_percent": 46, "daylight_through_a_10_nm_film_percent": 21, "absorption_of_a_small_sphere_in_water_um2_per_um3": {"400 to 700 nm": 12, "700 to 1350 nm": 6.9}, "mean_interband_ε2_from_800_to_2500_nm": 32}, "structure": {"cell": {"a": 6.127}, "sites": [["Ta", "4a", 0, 0, 0], ["Ni", "4c", 0.25, 0.25, 0.25], ["Pt", "4d", 0.75, 0.75, 0.75], ["Zn", "4b", 0.5, 0.5, 0.5]], "relaxed_in": "r²SCAN", "starting_structure": "a calculated one from the Open Quantum Materials Database"}, "ground_state": {"method": "r²SCAN", "program": "dft", "energy_above_hull_meV_per_atom": 88, "magnetic_order": "none"}, "notes_on_the_results": {"notes": ["The mean ε₁ first rises through zero at 1.37 eV, but with an ε₂ of 13 that is too damped to count as a plasmon. The lowest zero that is sharp, or has little loss, is the plasmon at 15.81 eV.", "Up to 8 eV, the mean ε₂ of the transitions between bands has local peaks of 65 at 0.7 eV, 26 at 2.1 eV, 19 at 3.8 eV and 9.9 at 6.6 eV. It is already over 1 at 0.3 eV, the lowest energy that is looked at, so no onset is given. A clear window, in which it stays under 1 just above the plasmon, is looked for only where the plasmon lies under 5 eV.", "Between 0.5 and 5 eV, a small sphere of it in water absorbs with its most prominent peak at 1.36 eV, where its cross-section for each volume is 11 μm² per μm³ and ε is −0.55 + 13i. By 5 eV that cross-section has risen further, to 70. The sphere's plasmon needs ε₁ near −3.5 and a small ε₂."]}, "run_times": {"this_property": ["r²SCAN single point with independent-particle optics (4 atoms, 1,024 k-points, 66 bands, k·p interpolation between the k-points): 19 s on 4 vCPUs (AMD EPYC)."]}}